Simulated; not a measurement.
{"formula": "Mg5AuIn2", "space_group": "Pbam", "property": "optical response and colour of a metal", "method": {"name": "r²SCAN", "program": "dft", "known_error": "In our tests on 21 metals, its reflectance near 633 nm missed the measured one by 4 percentage points in the median, but by 19 to 28 in copper, TiN and AuAl₂, and in an earlier test by 38 in VN."}, "notes": ["The spectrum is that of independent particles, without local fields or spin–orbit coupling. The free electrons' damping isn't calculated, but taken as 0.1 eV. The transitions between bands are smeared by 0.1 eV, and their lifetimes, which would smooth peaks and dips, are left out.", "A reflectance is a flat surface's at normal incidence, and the colour is that of its mirror reflection in daylight. They and ε are means over polarisations. The film is free-standing and has that mean ε, and the sunlight is AM1.5G. The sphere is far smaller than the wavelength, and a value for a range is a mean over photon energy.", "The lowest plasmon is taken as the first energy at which ε₁ rises through zero with an ε₂ under 2, or under 5 if that zero is sharp. The strongest peak of energy loss can lie far higher. Over 8 eV ε₁ often grazes zero, so the plasmon can be many eV wide, and another zero could have counted. Its energy hasn't been tested against measurement."], "structure": {"cell": {"a": 6.101, "b": 11.98, "c": 4.639}, "sites": [["Mg", "2a", 0, 0, 0], ["Mg", "4g", 0.0913, 0.2695, 0], ["Mg", "4h", 0.1679, 0.5982, 0.5], ["Au", "2c", 0, 0.5, 0], ["In", "4h", 0.1497, 0.8539, 0.5]], "relaxed_in": "r²SCAN", "starting_structure": "a calculated one from the Alexandria database"}, "values": {"unscreened_plasma_energy_of_free_electrons_eV": 5.92, "least_unscreened_plasma_energy_over_polarisations_eV": 5.56, "polarisation_of_plasmon_and_onset": "along b", "lowest_plasmon_eV": 11.25, "interband_onset_eV": null, "reflectance_percent": {"450 nm": 82, "550 nm": 82, "633 nm": 82, "650 nm": 82}, "permittivity_at_633_nm": {"ε1": -29, "ε2": 21}, "interband_ε2": {"0.5 eV": 157, "0.75 eV": 86, "1 eV": 57, "1.25 eV": 46, "1.5 eV": 36, "2 eV": 20, "3 eV": 6.3, "5 eV": 1.7}, "plasmonic_quality_−ε1/ε2_at_633_nm": 1.4, "colour_CIELAB": {"L*": 93, "a*": 0, "b*": 0, "C*": 0}, "sunlight_absorbed_by_an_opaque_piece_percent": 18, "daylight_through_a_10_nm_film_percent": 17, "width_of_hyperbolic_range_eV": 0.0, "absorption_of_a_small_sphere_in_water_um2_per_um3": {"400 to 700 nm": 7.6, "700 to 1350 nm": 2.0}, "mean_interband_ε2_from_800_to_2500_nm": 68}, "ground_state": {"method": "r²SCAN", "program": "dft", "energy_above_hull_meV_per_atom": 39, "magnetic_order": "none"}, "notes_on_the_results": {"notes": ["The free electrons' plasma energy is 5.92 eV (5.9 along a, 6.3 along b and 5.6 along c). The plasmon is given for light polarised along b, where the crystal conducts best. With the transitions between bands, the lowest plasmon lies at 11.25 eV, where that polarisation's ε₁ rises through zero and ε₂, with the free electrons' part, is 0.39.", "For light polarised along b, the ε₂ of the transitions between bands is already over 1 at 0.3 eV, the lowest energy that is looked at, so no onset is given. A clear window, in which it stays under 1 just above the plasmon, is looked for only where the plasmon lies under 5 eV.", "At 633 nm, depending on the polarisation, it reflects 83% along a, 86% along b and 77% along c, a contrast of 9 points.", "The absorption of a small sphere of it in water has no strong, clear peak between 0.5 and 5 eV, but rises to 264 μm² per μm³ by 5 eV. The sphere's plasmon needs ε₁ near −3.5 and a small ε₂."]}, "run_times": {"this_property": ["r²SCAN single point with independent-particle optics (16 atoms, 180 k-points, 90-point k-mesh for the optics, 195 bands, k·p interpolation between the k-points): 2.6 min on 4 vCPUs (AMD EPYC)."]}}